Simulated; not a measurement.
{"formula": "Rb2Np2ZrS6", "space_group": "C2/m", "property": "effective masses", "method": {"name": "r²SCAN+rVV10 without spin–orbit coupling or phonons, as the bare bands' conductivity masses, averaged over each edge's carriers at 300 K", "program": "The DFT code and BoltzTraP2 26.3.1", "known_error": "We have no test on magnets or on f bands, whose masses depend strongly on the functional."}, "notes": ["A carrier's mass is the harmonic mean over directions.", "The distance to the next band is the least at one k-point, among the states within 0.1 eV of the edge.", "A density-of-states mass is that of one band with both spins which would hold as many carriers.", "The moments are held in their order, which a real crystal may have lost at 300 K. Another order, even of nearly the same energy, can halve or double a heavy mass.", "Values are capped at 50 mₑ. A heavier mass is only rough, and the interpolation's noise can make it far too light.", "In reality an actinide's 5f bands are much changed by spin–orbit coupling and by correlation, which are left out, so the figures for any edge that is made of them are only a rough guide.", "Coordinates of k are in the reciprocal axes of the conventional cell.", "The remaining notes are on the crystal's structure and ground state.", "A partly filled 5f shell has several states in r²SCAN, and a calculation can end in one that is up to 0.1 eV per atom above the lowest, with another gap and another ranking of the magnetic orders.", "The ground state's moments on neptunium are the spins alone, without the orbital moments that spin–orbit coupling brings. The real moments on neptunium, and their order, may be quite different, or they may vanish.", "r²SCAN puts the filled 5f levels of neptunium too high and the empty ones too low, so the real gap may be much wider than r²SCAN's.", "The ground state's two gaps alone don't show whether spin–orbit coupling has inverted the bands.", "With spin–orbit coupling a gap in r²SCAN+rVV10 is usually too narrow, unless the bands are inverted, so it needn't be nearer the real one than the gap without.", "r²SCAN+rVV10 can choose the wrong magnetic order, or give one to a crystal that really has none."], "caution": "Some of these results are doubtful; see the notes after them.", "values": {"electron_mass_mₑ": 0.45, "electron_masses_by_direction_mₑ": {"along b": 0.22, "at 5° from the normal to the bc plane": 0.66, "at 5° from c": 1.6}, "electron_density_of_states_mass_mₑ": 0.44, "effective_density_of_conduction_states_at_300_K_per_cm3": 7.4e+18, "conduction_bottom_at": "zone-boundary point k = (0, 1, 0)", "distance_to_the_next_conduction_band_of_its_spin_eV": 0.34, "distance_to_the_conduction_bottom_of_the_other_spin_eV": 0.29, "hole_mass_mₑ": 0.91, "hole_masses_by_direction_mₑ": {"along b": 0.57, "along a": 0.65, "normal to the ab plane": "over 50"}, "hole_density_of_states_mass_mₑ": 1.2, "effective_density_of_valence_states_at_300_K_per_cm3": 3.5e+19, "valence_top_at": "Γ", "distance_to_the_next_valence_band_of_its_spin_eV": 0.0, "distance_to_the_valence_top_of_the_other_spin_eV": 2.06}, "structure": {"cell": {"a": 6.947, "b": 11.907, "c": 8.075, "beta": 106.9}, "sites": [["Rb", "4g", 0, 0.1706, 0], ["Np", "4h", 0, 0.334, 0.5], ["Zr", "2c", 0, 0, 0.5], ["S", "4i", 0.2454, 0, 0.3113], ["S", "8j", 0.2206, 0.1565, 0.689]], "relaxed_in": "r²SCAN+rVV10", "starting_structure": "a calculated one from the Alexandria database"}, "ground_state": {"method": "r²SCAN+rVV10", "program": "dft", "energy_above_hull_meV_per_atom": 19, "magnetic_order": "ferromagnetic", "kind_of_order_is_decided_in_this_method": false}, "notes_on_the_results": {"notes": ["Spin–orbit coupling, which is left out, takes much of r²SCAN+rVV10's gap, so the real masses may be far from these, and even several times lighter.", "Holes, whose edge lies at Γ: 0.57 mₑ along b, 0.65 along a and 56 normal to the ab plane, with a harmonic mean of 0.91. Their density-of-states mass, that of one band with both spins which would hold as many carriers as all their valleys do, is 1.24 mₑ. At the edge's own wavevector, the next band of its spin lies 0.03 eV lower. Among the states within 0.1 eV of the edge, that vertical distance falls to zero. The other spin's edge lies about 2.06 eV lower.", "The gap of these bands, 0.40 eV, is well under HSE06's, 1.14, so a light band's mass is probably too light.", "The remaining notes are on the crystal's structure and ground state.", "The magnetic order is undecided, since the lowest states are too close to rank with confidence.", "The gap depends on the order: in r²SCAN+rVV10 and on the same k-points, another state, with opposed spins and no net moment, has a gap that is 0.05 eV wider."]}, "run_times": {"this_property": ["r²SCAN+rVV10 single point with band energies, 6 runs (11 atoms, 192 k-points, spin-polarised): from 99 s (bands at 55 k-points) to 3.7 min (bands at 320 k-points) on 16 vCPUs, summing to 16 min.", "BoltzTraP2, band interpolation and Boltzmann transport (11 atoms, 8 bands, 635 irreducible k-points): 29 s on 4 vCPUs (AMD EPYC).", "Together these used 4.4 vCPU-hours."]}}